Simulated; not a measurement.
{"material": "amorphous Nb₀.₈P₀.₂O₂.₅ on 4H-SiC", "family": "amorphous insulators on GaN and silicon carbide", "design": {"channel": "4H-SiC", "host": "Nb", "guest": "P", "share": 0.2, "nitrogen": 0}, "what": "one periodic stack of amorphous Nb₀.₈P₀.₂O₂.₅ and 4H-SiC(0001), with two interfaces", "formula": "Nb21C120H24O77P5Si120", "method": "Quenched from the melt with the learned potential PET-MAD, and partly relaxed in r²SCAN with the channel's inner planes held. The barriers use this stack's line-up, HSE06 edges for the channel, and dielectric-dependent PBE0 edges for the vibrating glass. The channel is two mirrored halves, whose backs are capped with hydrogen and face each other across a gap.", "check_against_measurements": {"summary": "Barriers for holes were compared with 18 photoemission values from three groups, mostly of simple oxides on GaN. A change of insulator within one group's values was 0.63 eV off, against 1.03 eV for predicting no change, but among the metal oxides alone it was hardly better than predicting no change. Barriers for electrons failed the same check (1.6 eV off, no better than no change), and oxynitrides, the interface's own dipole and the other properties are unchecked.", "properties": {"barrier for holes": {"bar": "missed, with an error in a change of 0.63 eV, where 0.5 was allowed and predicting no change gives 1.03", "least_change_taken_as_resolved": "0.65 eV"}}, "failed": {"barrier for electrons": "an error in a change of 1.63 eV, against a bar of 0.50 and 1.60 for predicting no change"}}, "known_limit": "Against 12 measured cases on GaN and SiC, ten of this method's conduction edges were within about 0.8 eV, as often high as low. MgO's was about 3 eV too low, and that of an oxide of Al and Ti 1.5 eV too high. So a change in the barrier for electrons between insulators was no better than predicting none.", "caveats": ["By our own rule, a cell is partly crystallised if its cations' strongest Bragg peak is over half a perfect crystal's. Glassy ones have 0.15 to 0.4 of it, and some lie between.", "The hybrid's gaps of these glasses can miss those of real films by about 2 eV either way. Silica's is 9.9 eV against a measured 8.9 (Afanas'ev and Stesmans, 2000), and MgO's barriers on GaN are 2.3 eV for holes and 0.1 for electrons, against a measured 1.2 and 2.8 (Supardan and colleagues, 2019)."], "quench_ps": 13.8, "partly_crystallised": false, "strongest_bragg_peak_of_the_cations": 0.318, "barriers_ev": {"electrons": 0.815, "holes": 1.412}, "r2scan_gap_at_one_k_point_ev": 1.712, "largest_force_left_ev_angstrom": 0.381, "structure_from_learned_potential": {"lattice_angstrom": [[9.228, 5.328, 0.0], [-9.228, 5.328, 0.0], [0.0, 0.0, 48.813]], "sites_fractional": [["Si", 0.9978, 0.5012, 0.5613], ["Si", 0.1666, 0.836, 0.561], ["Si", 0.0071, 0.0072, 0.56], ["Si", 0.1639, 0.3327, 0.5616], ["Si", 0.3332, 0.6685, 0.5614], ["Si", 0.3344, 0.1683, 0.5619], ["Si", 0.4984, 0.5012, 0.5593], ["Si", 0.666, 0.8358, 0.5598], ["Si", 0.4987, 0.0068, 0.5637], ["Si", 0.6627, 0.3388, 0.562], ["Si", 0.8317, 0.6786, 0.5615], ["Si", 0.8328, 0.1685, 0.5618], ["C", 0.1659, 0.668, 0.5486], ["C", 0.3331, 0.0014, 0.5488], ["C", 0.1711, 0.1721, 0.5478], ["C", 0.3305, 0.5012, 0.5489], ["C", 0.4996, 0.8387, 0.5499], ["C", 0.4982, 0.3343, 0.5477], ["C", 0.6655, 0.6701, 0.5474], ["C", 0.8346, 0.0027, 0.5485], ["C", 0.6665, 0.1712, 0.5502], ["C", 0.8319, 0.5071, 0.5503], ["C", 0.0007, 0.8369, 0.5486], ["C", 0.9979, 0.3349, 0.5487], ["Si", 0.1666, 0.6668, 0.5098], ["Si", 0.3335, 0.0002, 0.51], ["Si", 0.1679, 0.1679, 0.5095], ["Si", 0.3322, 0.4998, 0.5098], ["Si", 0.4996, 0.8347, 0.5102], ["Si", 0.4994, 0.3328, 0.5095], ["Si", 0.6669, 0.6672, 0.5091], ["Si", 0.8336, 0.0007, 0.5097], ["Si", 0.6663, 0.1673, 0.5105], ["Si", 0.8329, 0.5015, 0.5103], ["Si", 0.0001, 0.8336, 0.5096], ["Si", 0.9995, 0.3334, 0.5099], ["C", 0.1667, 0.5, 0.497], ["C", 0.3333, 0.8333, 0.497], ["C", 0.1667, 1.0, 0.497], ["C", 0.3333, 0.3333, 0.497], ["C", 0.5, 0.6667, 0.497], ["C", 0.5, 0.1667, 0.497], ["C", 0.6667, 0.5, 0.497], ["C", 0.8333, 0.8333, 0.497], ["C", 0.6667, 1.0, 0.497], ["C", 0.8333, 0.3333, 0.497], ["C", 0.0, 0.6667, 0.497], ["C", 0.0, 0.1667, 0.497], ["Si", 0.1667, 0.5, 0.4582], ["Si", 0.3333, 0.8333, 0.4582], ["Si", 0.1667, 1.0, 0.4582], ["Si", 0.3333, 0.3333, 0.4582], ["Si", 0.5, 0.6667, 0.4582], ["Si", 0.5, 0.1667, 0.4582], ["Si", 0.6667, 0.5, 0.4582], ["Si", 0.8333, 0.8333, 0.4582], ["Si", 0.6667, 1.0, 0.4582], ["Si", 0.8333, 0.3333, 0.4582], ["Si", 0.0, 0.6667, 0.4582], ["Si", 0.0, 0.1667, 0.4582], ["C", 0.1667, 0.6667, 0.4453], ["C", 0.3333, 0.0, 0.4453], ["C", 0.1667, 0.1667, 0.4453], ["C", 0.3333, 0.5, 0.4453], ["C", 0.5, 0.8333, 0.4453], ["C", 0.5, 0.3333, 0.4453], ["C", 0.6667, 0.6667, 0.4453], ["C", 0.8333, 0.0, 0.4453], ["C", 0.6667, 0.1667, 0.4453], ["C", 0.8333, 0.5, 0.4453], ["C", 0.0, 0.8333, 0.4453], ["C", 0.0, 0.3333, 0.4453], ["Si", 0.1667, 0.6667, 0.4067], ["Si", 0.3333, 0.0, 0.4067], ["Si", 0.1667, 0.1667, 0.4067], ["Si", 0.3333, 0.5, 0.4067], ["Si", 0.5, 0.8333, 0.4067], ["Si", 0.5, 0.3333, 0.4067], ["Si", 0.6667, 0.6667, 0.4067], ["Si", 0.8333, 0.0, 0.4067], ["Si", 0.6667, 0.1667, 0.4067], ["Si", 0.8333, 0.5, 0.4067], ["Si", 0.0, 0.8333, 0.4067], ["Si", 0.0, 0.3333, 0.4067], ["C", 1.0, 0.5, 0.3939], ["C", 0.1667, 0.8333, 0.3939], ["C", 0.0, 0.0, 0.3939], ["C", 0.1667, 0.3333, 0.3939], ["C", 0.3333, 0.6667, 0.3939], ["C", 0.3333, 0.1667, 0.3939], ["C", 0.5, 0.5, 0.3939], ["C", 0.6667, 0.8333, 0.3939], ["C", 0.5, 1.0, 0.3939], ["C", 0.6667, 0.3333, 0.3939], ["C", 0.8333, 0.6667, 0.3939], ["C", 0.8333, 0.1667, 0.3939], ["Si", 1.0, 0.5, 0.3551], ["Si", 0.1667, 0.8333, 0.3551], ["Si", 0.0, 0.0, 0.3551], ["Si", 0.1667, 0.3333, 0.3551], ["Si", 0.3333, 0.6667, 0.3551], ["Si", 0.3333, 0.1667, 0.3551], ["Si", 0.5, 0.5, 0.3551], ["Si", 0.6667, 0.8333, 0.3551], ["Si", 0.5, 1.0, 0.3551], ["Si", 0.6667, 0.3333, 0.3551], ["Si", 0.8333, 0.6667, 0.3551], ["Si", 0.8333, 0.1667, 0.3551], ["C", 0.1667, 0.6667, 0.3422], ["C", 0.3333, 0.0, 0.3422], ["C", 0.1667, 0.1667, 0.3422], ["C", 0.3333, 0.5, 0.3422], ["C", 0.5, 0.8333, 0.3422], ["C", 0.5, 0.3333, 0.3422], ["C", 0.6667, 0.6667, 0.3422], ["C", 0.8333, 0.0, 0.3422], ["C", 0.6667, 0.1667, 0.3422], ["C", 0.8333, 0.5, 0.3422], ["C", 0.0, 0.8333, 0.3422], ["C", 0.0, 0.3333, 0.3422], ["H", 0.1667, 0.6667, 0.3202], ["H", 0.3333, 0.0, 0.3202], ["H", 0.1667, 0.1667, 0.3202], ["H", 0.3333, 0.5, 0.3202], ["H", 0.5, 0.8333, 0.3202], ["H", 0.5, 0.3333, 0.3202], ["H", 0.6667, 0.6667, 0.3202], ["H", 0.8333, 0.0, 0.3202], ["H", 0.6667, 0.1667, 0.3202], ["H", 0.8333, 0.5, 0.3202], ["H", 0.0, 0.8333, 0.3202], ["H", 0.0, 0.3333, 0.3202], ["Si", 0.0011, 0.5015, 0.9998], ["Si", 0.1681, 0.8336, 0.9988], ["Si", 0.9994, 0.0014, 0.9992], ["Si", 0.1672, 0.3343, 0.0005], ["Si", 0.3325, 0.6691, 0.9996], ["Si", 0.3341, 0.1665, 0.0005], ["Si", 0.4952, 0.4996, 0.9999], ["Si", 0.6676, 0.8378, 0.9995], ["Si", 0.4995, 0.0007, 0.0006], ["Si", 0.6649, 0.3338, 0.0003], ["Si", 0.8341, 0.6739, 0.9975], ["Si", 0.8337, 0.1684, 0.0005], ["C", 0.1657, 0.6672, 0.0127], ["C", 0.3329, 0.9995, 0.013], ["C", 0.1669, 0.1671, 0.0125], ["C", 0.3315, 0.5022, 0.0131], ["C", 0.5002, 0.8345, 0.0127], ["C", 0.4995, 0.3352, 0.0132], ["C", 0.6655, 0.6683, 0.0114], ["C", 0.8338, 0.0023, 0.013], ["C", 0.6669, 0.1676, 0.013], ["C", 0.8336, 0.5041, 0.011], ["C", 0.0013, 0.8349, 0.0119], ["C", 0.9998, 0.3344, 0.0129], ["Si", 0.1664, 0.6667, 0.0514], ["Si", 0.3329, 0.9996, 0.0516], ["Si", 0.1665, 0.1664, 0.0514], ["Si", 0.333, 0.5006, 0.0516], ["Si", 0.5001, 0.8334, 0.0515], ["Si", 0.4999, 0.3337, 0.0517], ["Si", 0.6667, 0.6671, 0.0509], ["Si", 0.8334, 0.0004, 0.0515], ["Si", 0.6666, 0.1666, 0.0517], ["Si", 0.8335, 0.5014, 0.0509], ["Si", 0.0003, 0.8334, 0.0509], ["Si", 1.0, 0.3335, 0.0516], ["C", 0.1667, 0.5, 0.0644], ["C", 0.3333, 0.8333, 0.0644], ["C", 0.1667, 1.0, 0.0644], ["C", 0.3333, 0.3333, 0.0644], ["C", 0.5, 0.6667, 0.0644], ["C", 0.5, 0.1667, 0.0644], ["C", 0.6667, 0.5, 0.0644], ["C", 0.8333, 0.8333, 0.0644], ["C", 0.6667, 1.0, 0.0644], ["C", 0.8333, 0.3333, 0.0644], ["C", 0.0, 0.6667, 0.0644], ["C", 0.0, 0.1667, 0.0644], ["Si", 0.1667, 0.5, 0.1032], ["Si", 0.3333, 0.8333, 0.1032], ["Si", 0.1667, 1.0, 0.1032], ["Si", 0.3333, 0.3333, 0.1032], ["Si", 0.5, 0.6667, 0.1032], ["Si", 0.5, 0.1667, 0.1032], ["Si", 0.6667, 0.5, 0.1032], ["Si", 0.8333, 0.8333, 0.1032], ["Si", 0.6667, 1.0, 0.1032], ["Si", 0.8333, 0.3333, 0.1032], ["Si", 0.0, 0.6667, 0.1032], ["Si", 0.0, 0.1667, 0.1032], ["C", 0.1667, 0.6667, 0.1161], ["C", 0.3333, 0.0, 0.1161], ["C", 0.1667, 0.1667, 0.1161], ["C", 0.3333, 0.5, 0.1161], ["C", 0.5, 0.8333, 0.1161], ["C", 0.5, 0.3333, 0.1161], ["C", 0.6667, 0.6667, 0.1161], ["C", 0.8333, 0.0, 0.1161], ["C", 0.6667, 0.1667, 0.1161], ["C", 0.8333, 0.5, 0.1161], ["C", 0.0, 0.8333, 0.1161], ["C", 0.0, 0.3333, 0.1161], ["Si", 0.1667, 0.6667, 0.1548], ["Si", 0.3333, 0.0, 0.1548], ["Si", 0.1667, 0.1667, 0.1548], ["Si", 0.3333, 0.5, 0.1548], ["Si", 0.5, 0.8333, 0.1548], ["Si", 0.5, 0.3333, 0.1548], ["Si", 0.6667, 0.6667, 0.1548], ["Si", 0.8333, 0.0, 0.1548], ["Si", 0.6667, 0.1667, 0.1548], ["Si", 0.8333, 0.5, 0.1548], ["Si", 0.0, 0.8333, 0.1548], ["Si", 0.0, 0.3333, 0.1548], ["C", 1.0, 0.5, 0.1675], ["C", 0.1667, 0.8333, 0.1675], ["C", 0.0, 0.0, 0.1675], ["C", 0.1667, 0.3333, 0.1675], ["C", 0.3333, 0.6667, 0.1675], ["C", 0.3333, 0.1667, 0.1675], ["C", 0.5, 0.5, 0.1675], ["C", 0.6667, 0.8333, 0.1675], ["C", 0.5, 1.0, 0.1675], ["C", 0.6667, 0.3333, 0.1675], ["C", 0.8333, 0.6667, 0.1675], ["C", 0.8333, 0.1667, 0.1675], ["Si", 1.0, 0.5, 0.2063], ["Si", 0.1667, 0.8333, 0.2063], ["Si", 0.0, 0.0, 0.2063], ["Si", 0.1667, 0.3333, 0.2063], ["Si", 0.3333, 0.6667, 0.2063], ["Si", 0.3333, 0.1667, 0.2063], ["Si", 0.5, 0.5, 0.2063], ["Si", 0.6667, 0.8333, 0.2063], ["Si", 0.5, 1.0, 0.2063], ["Si", 0.6667, 0.3333, 0.2063], ["Si", 0.8333, 0.6667, 0.2063], ["Si", 0.8333, 0.1667, 0.2063], ["C", 0.1667, 0.6667, 0.2192], ["C", 0.3333, 0.0, 0.2192], ["C", 0.1667, 0.1667, 0.2192], ["C", 0.3333, 0.5, 0.2192], ["C", 0.5, 0.8333, 0.2192], ["C", 0.5, 0.3333, 0.2192], ["C", 0.6667, 0.6667, 0.2192], ["C", 0.8333, 0.0, 0.2192], ["C", 0.6667, 0.1667, 0.2192], ["C", 0.8333, 0.5, 0.2192], ["C", 0.0, 0.8333, 0.2192], ["C", 0.0, 0.3333, 0.2192], ["H", 0.1667, 0.6667, 0.2412], ["H", 0.3333, 0.0, 0.2412], ["H", 0.1667, 0.1667, 0.2412], ["H", 0.3333, 0.5, 0.2412], ["H", 0.5, 0.8333, 0.2412], ["H", 0.5, 0.3333, 0.2412], ["H", 0.6667, 0.6667, 0.2412], ["H", 0.8333, 0.0, 0.2412], ["H", 0.6667, 0.1667, 0.2412], ["H", 0.8333, 0.5, 0.2412], ["H", 0.0, 0.8333, 0.2412], ["H", 0.0, 0.3333, 0.2412], ["P", 0.2549, 0.2129, 0.7091], ["O", 0.9742, 0.615, 0.7511], ["O", 0.6467, 0.3484, 0.5953], ["O", 0.1615, 0.826, 0.5949], ["O", 0.4226, 0.2146, 0.876], ["O", 0.497, 0.8515, 0.9222], ["O", 0.5083, 0.5057, 0.5922], ["P", 0.7055, 0.3473, 0.8165], ["O", 0.6508, 0.3174, 0.967], ["O", 0.0392, 0.7602, 0.6948], ["O", 0.8836, 0.3432, 0.9119], ["O", 0.1898, 0.2312, 0.8125], ["O", 0.3944, 0.6585, 0.8651], ["O", 0.3511, 0.9463, 0.7044], ["Nb", 0.8593, 0.351, 0.8696], ["O", 0.6262, 0.2206, 0.6501], ["Nb", 0.2173, 0.9585, 0.6887], ["O", 0.7778, 0.4875, 0.6404], ["O", 0.0581, 0.4942, 0.8711], ["O", 0.762, 0.5968, 0.7288], ["Nb", 0.2471, 0.5238, 0.883], ["O", 0.1815, 0.8263, 0.9655], ["O", 0.6565, 0.9319, 0.8062], ["P", 0.554, 0.3534, 0.867], ["O", 0.3371, 0.0013, 0.9203], ["O", 0.2071, 0.3502, 0.8651], ["Nb", 0.9264, 0.5872, 0.7138], ["O", 0.7153, 0.737, 0.913], ["O", 0.4821, 0.3349, 0.9253], ["Nb", 0.6733, 0.7088, 0.8724], ["O", 0.4638, 0.3265, 0.6371], ["Nb", 0.45, 0.1316, 0.6252], ["O", 0.8507, 0.1569, 0.7019], ["O", 0.8366, 0.1768, 0.966], ["O", 0.3427, 0.1597, 0.5951], ["O", 0.9342, 0.235, 0.847], ["Nb", 0.6627, 0.9952, 0.938], ["O", 0.6846, 0.2006, 0.8101], ["Nb", 0.2096, 0.0531, 0.8988], ["O", 0.6575, 0.6721, 0.6348], ["O", 0.3697, 0.3041, 0.7281], ["O", 0.6321, 0.1433, 0.9237], ["O", 0.6995, 0.3899, 0.8806], ["O", 0.1382, 0.047, 0.8638], ["Nb", 0.8675, 0.8512, 0.9372], ["O", 0.8303, 0.0141, 0.9229], ["O", 0.5009, 0.0026, 0.9666], ["O", 0.9863, 0.9938, 0.9662], ["O", 0.5417, 0.4899, 0.8701], ["O", 0.666, 0.8266, 0.594], ["Nb", 0.1643, 0.6668, 0.613], ["O", 0.9083, 0.7773, 0.7898], ["O", 0.7186, 0.4398, 0.7908], ["Nb", 0.9903, 0.1498, 0.616], ["O", 0.3468, 0.1679, 0.9672], ["O", 0.8423, 0.7371, 0.8667], ["O", 0.3261, 0.6675, 0.5954], ["O", 0.6529, 0.6883, 0.8292], ["Nb", 0.7461, 0.8133, 0.8027], ["Nb", 0.7434, 0.0504, 0.8382], ["Nb", 0.6121, 0.4752, 0.6211], ["O", 0.9019, 0.0078, 0.8259], ["O", 0.6635, 0.6869, 0.7723], ["O", 0.8187, 0.7078, 0.5965], ["O", 0.3306, 0.6812, 0.9661], ["O", 0.1674, 0.6681, 0.648], ["O", 0.2996, 0.1733, 0.6808], ["Nb", 0.5038, 0.1934, 0.9415], ["O", 0.142, 0.3862, 0.9203], ["Nb", 0.093, 0.1773, 0.8419], ["Nb", 0.8004, 0.6155, 0.7676], ["O", 0.7583, 0.4189, 0.6887], ["O", 0.8523, 0.9288, 0.6304], ["Nb", 0.9972, 0.2992, 0.6879], ["O", 0.4947, 0.0238, 0.5974], ["O", 0.4674, 0.4882, 0.9668], ["O", 0.0375, 0.2117, 0.6503], ["O", 0.0128, 0.4688, 0.7056], ["Nb", 0.9831, 0.3415, 0.9417], ["Nb", 0.3342, 0.3904, 0.9373], ["O", 0.157, 0.2805, 0.7014], ["O", 0.6917, 0.9026, 0.8639], ["P", 0.7634, 0.3641, 0.6602], ["O", 0.1644, 0.3349, 0.9668], ["O", 0.8943, 0.3444, 0.6558], ["O", 0.8418, 0.4355, 0.8345], ["O", 0.6965, 0.1585, 0.8642], ["O", 0.8369, 0.7, 0.964], ["O", 0.5744, 0.3384, 0.8343], ["O", 0.6791, 0.8591, 0.9659], ["O", 0.0272, 0.0218, 0.5929], ["O", 0.0314, 0.9001, 0.9147], ["P", 0.7548, 0.7923, 0.615], ["O", 0.3963, 0.5347, 0.9132], ["O", 0.0029, 0.5054, 0.5953], ["O", 0.843, 0.1626, 0.5958], ["O", 0.1408, 0.3097, 0.595], ["O", 0.0042, 0.4899, 0.9657], ["O", 0.1494, 0.0458, 0.7171], ["Nb", 0.3069, 0.8014, 0.9385], ["O", 0.3137, 0.9975, 0.6465], ["O", 0.2102, 0.6717, 0.9129], ["O", 0.211, 0.1968, 0.9175]]}, "structure_after_r2scan": {"lattice_angstrom": [[9.228, 5.328, 0.0], [-9.228, 5.328, 0.0], [0.0, 0.0, 48.813]], "sites_fractional": [["Si", 0.0011, 0.504, 0.5619], ["Si", 0.1648, 0.8352, 0.5596], ["Si", 0.0056, 0.0051, 0.5596], ["Si", 0.1633, 0.3311, 0.5621], ["Si", 0.3327, 0.6692, 0.5626], ["Si", 0.334, 0.1649, 0.5622], ["Si", 0.4991, 0.4979, 0.561], ["Si", 0.6652, 0.8316, 0.5606], ["Si", 0.5002, 0.0046, 0.5623], ["Si", 0.6639, 0.3361, 0.5617], ["Si", 0.8323, 0.6764, 0.5613], ["Si", 0.8319, 0.1666, 0.5619], ["C", 0.1671, 0.6682, 0.5482], ["C", 0.3333, 1.0, 0.5483], ["C", 0.1711, 0.1708, 0.548], ["C", 0.3315, 0.5009, 0.5502], ["C", 0.5002, 0.836, 0.5499], ["C", 0.498, 0.3321, 0.5481], ["C", 0.6645, 0.6668, 0.5478], ["C", 0.8328, 1.0, 0.5486], ["C", 0.6673, 0.1699, 0.5494], ["C", 0.8334, 0.5058, 0.5504], ["C", 0.9992, 0.8357, 0.5478], ["C", 0.9982, 0.3353, 0.5493], ["Si", 0.167, 0.6666, 0.5097], ["Si", 0.3336, 0.0002, 0.5098], ["Si", 0.1683, 0.1679, 0.5097], ["Si", 0.3325, 0.4998, 0.5105], ["Si", 0.4997, 0.8338, 0.5103], ["Si", 0.4992, 0.3325, 0.5098], ["Si", 0.6665, 0.6664, 0.5095], ["Si", 0.833, 0.9999, 0.5098], ["Si", 0.6667, 0.1672, 0.5102], ["Si", 0.8333, 0.5012, 0.5104], ["Si", 0.9995, 0.8334, 0.5093], ["Si", 0.9996, 0.3337, 0.5102], ["C", 0.1667, 0.5, 0.497], ["C", 0.3333, 0.8333, 0.497], ["C", 0.1667, 1.0, 0.497], ["C", 0.3333, 0.3333, 0.497], ["C", 0.5, 0.6667, 0.497], ["C", 0.5, 0.1667, 0.497], ["C", 0.6667, 0.5, 0.497], ["C", 0.8333, 0.8333, 0.497], ["C", 0.6667, 1.0, 0.497], ["C", 0.8333, 0.3333, 0.497], ["C", 0.0, 0.6667, 0.497], ["C", 0.0, 0.1667, 0.497], ["Si", 0.1667, 0.5, 0.4582], ["Si", 0.3333, 0.8333, 0.4582], ["Si", 0.1667, 1.0, 0.4582], ["Si", 0.3333, 0.3333, 0.4582], ["Si", 0.5, 0.6667, 0.4582], ["Si", 0.5, 0.1667, 0.4582], ["Si", 0.6667, 0.5, 0.4582], ["Si", 0.8333, 0.8333, 0.4582], ["Si", 0.6667, 1.0, 0.4582], ["Si", 0.8333, 0.3333, 0.4582], ["Si", 0.0, 0.6667, 0.4582], ["Si", 0.0, 0.1667, 0.4582], ["C", 0.1667, 0.6667, 0.4453], ["C", 0.3333, 0.0, 0.4453], ["C", 0.1667, 0.1667, 0.4453], ["C", 0.3333, 0.5, 0.4453], ["C", 0.5, 0.8333, 0.4453], ["C", 0.5, 0.3333, 0.4453], ["C", 0.6667, 0.6667, 0.4453], ["C", 0.8333, 0.0, 0.4453], ["C", 0.6667, 0.1667, 0.4453], ["C", 0.8333, 0.5, 0.4453], ["C", 0.0, 0.8333, 0.4453], ["C", 0.0, 0.3333, 0.4453], ["Si", 0.1667, 0.6667, 0.4067], ["Si", 0.3333, 0.0, 0.4067], ["Si", 0.1667, 0.1667, 0.4067], ["Si", 0.3333, 0.5, 0.4067], ["Si", 0.5, 0.8333, 0.4067], ["Si", 0.5, 0.3333, 0.4067], ["Si", 0.6667, 0.6667, 0.4067], ["Si", 0.8333, 0.0, 0.4067], ["Si", 0.6667, 0.1667, 0.4067], ["Si", 0.8333, 0.5, 0.4067], ["Si", 0.0, 0.8333, 0.4067], ["Si", 0.0, 0.3333, 0.4067], ["C", 1.0, 0.5, 0.3939], ["C", 0.1667, 0.8333, 0.3939], ["C", 0.0, 0.0, 0.3939], ["C", 0.1667, 0.3333, 0.3939], ["C", 0.3333, 0.6667, 0.3939], ["C", 0.3333, 0.1667, 0.3939], ["C", 0.5, 0.5, 0.3939], ["C", 0.6667, 0.8333, 0.3939], ["C", 0.5, 1.0, 0.3939], ["C", 0.6667, 0.3333, 0.3939], ["C", 0.8333, 0.6667, 0.3939], ["C", 0.8333, 0.1667, 0.3939], ["Si", 1.0, 0.5, 0.3551], ["Si", 0.1667, 0.8333, 0.3551], ["Si", 0.0, 0.0, 0.3551], ["Si", 0.1667, 0.3333, 0.3551], ["Si", 0.3333, 0.6667, 0.3551], ["Si", 0.3333, 0.1667, 0.3551], ["Si", 0.5, 0.5, 0.3551], ["Si", 0.6667, 0.8333, 0.3551], ["Si", 0.5, 1.0, 0.3551], ["Si", 0.6667, 0.3333, 0.3551], ["Si", 0.8333, 0.6667, 0.3551], ["Si", 0.8333, 0.1667, 0.3551], ["C", 0.1667, 0.6667, 0.3422], ["C", 0.3333, 0.0, 0.3422], ["C", 0.1667, 0.1667, 0.3422], ["C", 0.3333, 0.5, 0.3422], ["C", 0.5, 0.8333, 0.3422], ["C", 0.5, 0.3333, 0.3422], ["C", 0.6667, 0.6667, 0.3422], ["C", 0.8333, 0.0, 0.3422], ["C", 0.6667, 0.1667, 0.3422], ["C", 0.8333, 0.5, 0.3422], ["C", 0.0, 0.8333, 0.3422], ["C", 0.0, 0.3333, 0.3422], ["H", 0.1667, 0.6667, 0.3202], ["H", 0.3333, 0.0, 0.3202], ["H", 0.1667, 0.1667, 0.3202], ["H", 0.3333, 0.5, 0.3202], ["H", 0.5, 0.8333, 0.3202], ["H", 0.5, 0.3333, 0.3202], ["H", 0.6667, 0.6667, 0.3202], ["H", 0.8333, 0.0, 0.3202], ["H", 0.6667, 0.1667, 0.3202], ["H", 0.8333, 0.5, 0.3202], ["H", 0.0, 0.8333, 0.3202], ["H", 0.0, 0.3333, 0.3202], ["Si", 0.0008, 0.4988, 0.9998], ["Si", 0.1678, 0.8316, 0.9997], ["Si", 0.9992, 0.9979, 0.9996], ["Si", 0.1675, 0.3306, 0.0005], ["Si", 0.3319, 0.6664, 0.9998], ["Si", 0.3347, 0.1644, 0.0005], ["Si", 0.4957, 0.4975, 0.9996], ["Si", 0.667, 0.8347, 0.0], ["Si", 0.5003, 0.9985, 0.001], ["Si", 0.6655, 0.3316, 0.0007], ["Si", 0.8347, 0.6706, 0.9984], ["Si", 0.8349, 0.1656, 0.0003], ["C", 0.1652, 0.6645, 0.0129], ["C", 0.3337, 0.9983, 0.0132], ["C", 0.1671, 0.1645, 0.0125], ["C", 0.3318, 0.4996, 0.0128], ["C", 0.4998, 0.8318, 0.0129], ["C", 0.5001, 0.3338, 0.0131], ["C", 0.6653, 0.6655, 0.0116], ["C", 0.8339, 0.9998, 0.0131], ["C", 0.6683, 0.166, 0.0131], ["C", 0.8338, 0.5013, 0.0113], ["C", 0.0014, 0.8328, 0.0125], ["C", 0.0007, 0.3323, 0.0128], ["Si", 0.1662, 0.6661, 0.0514], ["Si", 0.3331, 0.9995, 0.0516], ["Si", 0.1666, 0.1659, 0.0514], ["Si", 0.3329, 0.5, 0.0514], ["Si", 0.4999, 0.8329, 0.0515], ["Si", 0.4999, 0.3336, 0.0515], ["Si", 0.6663, 0.6663, 0.0509], ["Si", 0.8334, 0.0, 0.0515], ["Si", 0.667, 0.1662, 0.0516], ["Si", 0.8337, 0.5008, 0.051], ["Si", 0.0002, 0.8331, 0.0512], ["Si", 0.0002, 0.3331, 0.0515], ["C", 0.1667, 0.5, 0.0644], ["C", 0.3333, 0.8333, 0.0644], ["C", 0.1667, 1.0, 0.0644], ["C", 0.3333, 0.3333, 0.0644], ["C", 0.5, 0.6667, 0.0644], ["C", 0.5, 0.1667, 0.0644], ["C", 0.6667, 0.5, 0.0644], ["C", 0.8333, 0.8333, 0.0644], ["C", 0.6667, 1.0, 0.0644], ["C", 0.8333, 0.3333, 0.0644], ["C", 0.0, 0.6667, 0.0644], ["C", 0.0, 0.1667, 0.0644], ["Si", 0.1667, 0.5, 0.1032], ["Si", 0.3333, 0.8333, 0.1032], ["Si", 0.1667, 1.0, 0.1032], ["Si", 0.3333, 0.3333, 0.1032], ["Si", 0.5, 0.6667, 0.1032], ["Si", 0.5, 0.1667, 0.1032], ["Si", 0.6667, 0.5, 0.1032], ["Si", 0.8333, 0.8333, 0.1032], ["Si", 0.6667, 1.0, 0.1032], ["Si", 0.8333, 0.3333, 0.1032], ["Si", 0.0, 0.6667, 0.1032], ["Si", 0.0, 0.1667, 0.1032], ["C", 0.1667, 0.6667, 0.1161], ["C", 0.3333, 0.0, 0.1161], ["C", 0.1667, 0.1667, 0.1161], ["C", 0.3333, 0.5, 0.1161], ["C", 0.5, 0.8333, 0.1161], ["C", 0.5, 0.3333, 0.1161], ["C", 0.6667, 0.6667, 0.1161], ["C", 0.8333, 0.0, 0.1161], ["C", 0.6667, 0.1667, 0.1161], ["C", 0.8333, 0.5, 0.1161], ["C", 0.0, 0.8333, 0.1161], ["C", 0.0, 0.3333, 0.1161], ["Si", 0.1667, 0.6667, 0.1548], ["Si", 0.3333, 0.0, 0.1548], ["Si", 0.1667, 0.1667, 0.1548], ["Si", 0.3333, 0.5, 0.1548], ["Si", 0.5, 0.8333, 0.1548], ["Si", 0.5, 0.3333, 0.1548], ["Si", 0.6667, 0.6667, 0.1548], ["Si", 0.8333, 0.0, 0.1548], ["Si", 0.6667, 0.1667, 0.1548], ["Si", 0.8333, 0.5, 0.1548], ["Si", 0.0, 0.8333, 0.1548], ["Si", 0.0, 0.3333, 0.1548], ["C", 1.0, 0.5, 0.1675], ["C", 0.1667, 0.8333, 0.1675], ["C", 0.0, 0.0, 0.1675], ["C", 0.1667, 0.3333, 0.1675], ["C", 0.3333, 0.6667, 0.1675], ["C", 0.3333, 0.1667, 0.1675], ["C", 0.5, 0.5, 0.1675], ["C", 0.6667, 0.8333, 0.1675], ["C", 0.5, 1.0, 0.1675], ["C", 0.6667, 0.3333, 0.1675], ["C", 0.8333, 0.6667, 0.1675], ["C", 0.8333, 0.1667, 0.1675], ["Si", 1.0, 0.5, 0.2063], ["Si", 0.1667, 0.8333, 0.2063], ["Si", 0.0, 0.0, 0.2063], ["Si", 0.1667, 0.3333, 0.2063], ["Si", 0.3333, 0.6667, 0.2063], ["Si", 0.3333, 0.1667, 0.2063], ["Si", 0.5, 0.5, 0.2063], ["Si", 0.6667, 0.8333, 0.2063], ["Si", 0.5, 1.0, 0.2063], ["Si", 0.6667, 0.3333, 0.2063], ["Si", 0.8333, 0.6667, 0.2063], ["Si", 0.8333, 0.1667, 0.2063], ["C", 0.1667, 0.6667, 0.2192], ["C", 0.3333, 0.0, 0.2192], ["C", 0.1667, 0.1667, 0.2192], ["C", 0.3333, 0.5, 0.2192], ["C", 0.5, 0.8333, 0.2192], ["C", 0.5, 0.3333, 0.2192], ["C", 0.6667, 0.6667, 0.2192], ["C", 0.8333, 0.0, 0.2192], ["C", 0.6667, 0.1667, 0.2192], ["C", 0.8333, 0.5, 0.2192], ["C", 0.0, 0.8333, 0.2192], ["C", 0.0, 0.3333, 0.2192], ["H", 0.1667, 0.6667, 0.2412], ["H", 0.3333, 0.0, 0.2412], ["H", 0.1667, 0.1667, 0.2412], ["H", 0.3333, 0.5, 0.2412], ["H", 0.5, 0.8333, 0.2412], ["H", 0.5, 0.3333, 0.2412], ["H", 0.6667, 0.6667, 0.2412], ["H", 0.8333, 0.0, 0.2412], ["H", 0.6667, 0.1667, 0.2412], ["H", 0.8333, 0.5, 0.2412], ["H", 0.0, 0.8333, 0.2412], ["H", 0.0, 0.3333, 0.2412], ["P", 0.2259, 0.1017, 0.7024], ["O", 0.9489, 0.5117, 0.754], ["O", 0.6531, 0.342, 0.5951], ["O", 0.1497, 0.8273, 0.5933], ["O", 0.4208, 0.1746, 0.8781], ["O", 0.4922, 0.8394, 0.9229], ["O", 0.5116, 0.4932, 0.5939], ["P", 0.6972, 0.2742, 0.818], ["O", 0.6524, 0.3145, 0.9674], ["O", 0.0305, 0.6621, 0.6991], ["O", 0.8921, 0.3023, 0.9124], ["O", 0.1918, 0.163, 0.8084], ["O", 0.3638, 0.6224, 0.8595], ["O", 0.3445, 0.8519, 0.693], ["Nb", 0.8611, 0.2892, 0.8703], ["O", 0.6142, 0.1738, 0.6481], ["Nb", 0.195, 0.8474, 0.6807], ["O", 0.7701, 0.443, 0.6425], ["O", 0.0578, 0.4347, 0.8713], ["O", 0.7491, 0.5176, 0.7304], ["Nb", 0.2522, 0.4705, 0.878], ["O", 0.178, 0.8239, 0.9666], ["O", 0.6478, 0.8573, 0.8084], ["P", 0.5584, 0.3031, 0.8676], ["O", 0.3382, 0.9944, 0.9225], ["O", 0.2192, 0.305, 0.8586], ["Nb", 0.912, 0.4925, 0.7164], ["O", 0.7276, 0.7045, 0.9142], ["O", 0.4877, 0.3249, 0.9248], ["Nb", 0.7038, 0.6613, 0.8749], ["O", 0.468, 0.3043, 0.6384], ["Nb", 0.4403, 0.1016, 0.6245], ["O", 0.8139, 0.0621, 0.693], ["O", 0.8436, 0.1711, 0.9658], ["O", 0.3406, 0.1478, 0.5954], ["O", 0.9362, 0.1788, 0.8454], ["Nb", 0.6594, 0.9801, 0.9379], ["O", 0.6758, 0.1248, 0.8137], ["Nb", 0.2153, 0.0404, 0.8992], ["O", 0.6675, 0.6563, 0.6352], ["O", 0.3531, 0.2044, 0.7179], ["O", 0.6341, 0.1345, 0.9245], ["O", 0.6991, 0.3281, 0.8812], ["O", 0.1386, 0.0097, 0.864], ["Nb", 0.8731, 0.8409, 0.938], ["O", 0.8205, 0.9845, 0.9223], ["O", 0.5043, 0.0005, 0.9672], ["O", 0.9868, 0.9875, 0.9665], ["O", 0.557, 0.4454, 0.8699], ["O", 0.6607, 0.8115, 0.5947], ["Nb", 0.1679, 0.69, 0.6144], ["O", 0.8999, 0.7112, 0.7857], ["O", 0.7027, 0.3558, 0.7917], ["Nb", 0.9868, 0.1414, 0.6154], ["O", 0.3482, 0.1659, 0.9672], ["O", 0.8715, 0.6837, 0.8711], ["O", 0.3231, 0.677, 0.5965], ["O", 0.6875, 0.6383, 0.8312], ["Nb", 0.7416, 0.746, 0.8017], ["Nb", 0.747, 0.9889, 0.8384], ["Nb", 0.6154, 0.4541, 0.6225], ["O", 0.9026, 0.9522, 0.8234], ["O", 0.6394, 0.5944, 0.776], ["O", 0.8267, 0.7072, 0.596], ["O", 0.3261, 0.6726, 0.9664], ["O", 0.122, 0.6725, 0.6496], ["O", 0.2553, 0.0631, 0.6721], ["Nb", 0.5085, 0.1853, 0.9424], ["O", 0.1657, 0.4026, 0.9209], ["Nb", 0.0955, 0.1236, 0.8378], ["Nb", 0.7831, 0.5347, 0.7682], ["O", 0.7468, 0.3455, 0.689], ["O", 0.8498, 0.9181, 0.6302], ["Nb", 0.9768, 0.21, 0.6865], ["O", 0.5009, 0.0194, 0.5957], ["O", 0.4688, 0.4857, 0.9662], ["O", 0.0593, 0.1879, 0.649], ["O", 0.9906, 0.3675, 0.7079], ["Nb", 0.9994, 0.3393, 0.943], ["Nb", 0.343, 0.3851, 0.936], ["O", 0.111, 0.1544, 0.7004], ["O", 0.7089, 0.8441, 0.8643], ["P", 0.7563, 0.3101, 0.6593], ["O", 0.1635, 0.3246, 0.9665], ["O", 0.8837, 0.286, 0.6537], ["O", 0.8351, 0.3679, 0.835], ["O", 0.7098, 0.0921, 0.8683], ["O", 0.8402, 0.6924, 0.965], ["O", 0.5678, 0.2691, 0.8357], ["O", 0.6755, 0.8513, 0.9665], ["O", 0.0243, 0.0177, 0.5926], ["O", 0.038, 0.8923, 0.9165], ["P", 0.7551, 0.7801, 0.6151], ["O", 0.4124, 0.5132, 0.9082], ["O", 0.0167, 0.5246, 0.5958], ["O", 0.8375, 0.1566, 0.5956], ["O", 0.1375, 0.305, 0.5954], ["O", 0.0012, 0.4836, 0.9656], ["O", 0.1416, 0.9374, 0.7117], ["Nb", 0.298, 0.7949, 0.9395], ["O", 0.3128, 0.9269, 0.6382], ["O", 0.1814, 0.6741, 0.9158], ["O", 0.2148, 0.1914, 0.9157]]}, "definitions": "The barrier for holes is the channel's valence edge less the insulator's, and that for electrons is the insulator's conduction edge less the channel's. By our own rule, the glass's valence edge passes over one filled level for every 20 anions, which in oxides usually puts it 0.2 to 0.7 eV under the highest, and with nitrogen can put it further. Its conduction edge passes over up to as many empty levels that are spread over fewer than ten atoms.", "run_times": ["r²SCAN and HSE06 on the channel's crystal (8 atoms): 8 s on 16 vCPUs (Intel Xeon).", "melt, quench and vibrations of the glass with PET-MAD, 6 runs (105 atoms): 912 to 1,042 s each on 4 vCPUs (Intel Xeon).", "r²SCAN relaxation of the glass in the DFT code, 6 runs (105 atoms): 412 to 742 s each on 16 vCPUs (AMD EPYC, Intel Xeon).", "levels of the glass in the DFT code, once with HSE06 and twice with dielectric-dependent PBE0, 6 runs (105 atoms): 262 to 660 s each on 16 vCPUs (AMD EPYC).", "melt and quench of the insulator on the channel with PET-MAD, 10 runs (271 atoms): 1,289 to 2,453 s each on 16 vCPUs (AMD EPYC).", "r²SCAN relaxation of the stack in the DFT code, 10 runs (367 atoms): 304 to 1,024 s each on 16 vCPUs (AMD EPYC, Intel Xeon)."]}